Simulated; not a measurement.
{"formula": "HfCuZn2", "space_group": "Cmcm", "property": "electric field gradients and quadrupole couplings", "method": {"name": "r²SCAN", "program": "dft", "known_error": "In our tests on 74 crystals, 83 quadrupole couplings of various elements lay typically 10% from the measured ones, and within 25% four times in five, though small ones can be far off."}, "notes": ["The gradients are for atoms at rest. Vzz is the tensor's principal value of largest size. A coupling is the size of eQVzz/h, for the isotope's tabulated quadrupole moment Q (Stone, IAEA, INDC(NDS)-0833, 2021). A site's number counts its element's sites in the structure's order.", "Spin–orbit coupling is left out, which can move the gradients at and beside Hf. In our tests it moved some heavy elements' by next to nothing, and Bi's in Bi₂Se₃ by over half."], "caution": "Some of these results are doubtful; see the notes after them.", "structure": {"cell": {"a": 3.071, "b": 18.999, "c": 4.197}, "sites": [["Hf", "4c", 0, 0.102, 0.25], ["Cu", "4c", 0, 0.3403, 0.25], ["Zn", "4c", 0, 0.4677, 0.25], ["Zn", "4c", 0, 0.7344, 0.25]], "relaxed_in": "r²SCAN", "starting_structure": "a calculated one from the Alexandria database"}, "values": {"sites": {"Hf": {"Vzz_1e21_V_per_m2": -25.6, "asymmetry": 0.39, "isotope": "177Hf", "quadrupole_coupling_size_MHz": 2089, "highest_NQR_line_MHz": 441}, "Cu": {"Vzz_1e21_V_per_m2": 3.41, "asymmetry": 0.4, "Vzz_axis": "along a", "isotope": "63Cu", "quadrupole_coupling_size_MHz": 18.1, "highest_NQR_line_MHz": 9.3}, "Zn1": {"Vzz_1e21_V_per_m2": 6.79, "asymmetry": 0.12, "isotope": "67Zn", "quadrupole_coupling_size_MHz": 20.0, "highest_NQR_line_MHz": 5.99}, "Zn2": {"Vzz_1e21_V_per_m2": 4.69, "asymmetry": 0.77, "isotope": "67Zn", "quadrupole_coupling_size_MHz": 13.8, "highest_NQR_line_MHz": 3.8}}}, "ground_state": {"method": "r²SCAN", "program": "dft", "energy_above_hull_meV_per_atom": 51, "magnetic_order": "none"}, "notes_on_the_results": {"notes": ["By Löwdin's projections, Cu's d orbitals hold 9.72 electrons, and dxy + dx²−y² − (dxz + dyz)/2 − dz² is −0.02, with z along the axis of Vzz. These counts move charge from anions to cations, so they compare only between sites with like neighbours, and to about 0.03 electron. A positive imbalance makes Vzz more positive, but uneven p orbitals, which aren't counted, often outweigh it.", "At Hf, Zn1 and Zn2, a coarser mesh of k-points may change the gradient by up to a quarter, or by 0.04 × 10²¹ V/m² where it is small."]}, "run_times": {"this_property": ["r²SCAN single point with electric field gradients, 2 runs (8 atoms): 23 s (1,800 k-points) and 28 s (3,600 k-points) on 16 vCPUs.", "r²SCAN single point (8 atoms, 720 k-points): 66 s on 4 vCPUs (Intel Xeon).", "Together these used 18 vCPU-minutes."]}}